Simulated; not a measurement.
{"formula": "VAl3", "space_group": "I4/mmm", "property": "Seebeck coefficient against doping and temperature", "of": {"carriers": "holes"}, "method": {"name": "Boltzmann equation at a constant relaxation time, on HSE06's bands with spin–orbit coupling, as our own script fitted them to its levels and r²SCAN's", "program": "The DFT code and BoltzTraP2 26.3.1", "known_error": "In our tests on five undoped semimetals at 300 K, it had the wrong sign in two, and missed the measured coefficients by 8 to 79 μV/K, while it gave another, Fe₂VAl, a false gap of about 1 eV. Our only test on a doped crystal whose bands overlap by over 0.1 eV in r²SCAN was Cu₃SbSe₄, which is really a semiconductor, and there it missed measured coefficients by up to 370 μV/K."}, "notes": ["BoltzTraP2 interpolated the bands from 530 k-points that symmetry leaves distinct, and misses further points near the edges by about 3 meV.", "Each mass is that of one parabolic band with as many holes and the same conductivity or Seebeck coefficient. Those are of the holes alone, and count the undoped crystal's own among them.", "The values without an axis are for grains of all orientations side by side.", "While one sign of carrier conducts, the coefficient depends on how the relaxation time changes with energy, and not on its length. The second set of values has scattering in proportion to the density of states, which in doped crystals missed measurements by more, nearly always falling short, and sometimes had the wrong sign. Among undoped semimetals it had the measured sign in CoSi, NbP, NbAs and TaAs, but on r²SCAN's bands not in Fe₂VAl.", "Doping only moves the Fermi level in the static crystal's bands, which is crude at 10²¹ per cm³. Phonon drag and polarons are left out, and whether the crystal can be so doped or so heated isn't calculated."], "caution": "Some of these results are doubtful; see the notes after them.", "structure": {"cell": {"a": 3.744, "c": 8.24}, "sites": [["V", "2a", 0, 0, 0], ["Al", "2b", 0, 0, 0.5], ["Al", "4d", 0, 0.5, 0.25]], "relaxed_in": "r²SCAN", "starting_structure": "a calculated one from the Materials Project"}, "values": {"net_doping_per_cm3": [1e+18, 1e+19, 1e+20, 1e+21], "seebeck_coefficient_microvolt_per_K": {"300 K": [-3, 1, 29, 78], "600 K": [-19, -18, -1, 91], "900 K": [-19, -18, -8, 81]}, "seebeck_coefficient_with_scattering_by_density_of_states_microvolt_per_K": {"300 K": [-112, -113, -120, -6], "600 K": [-99, -100, -107, -97], "900 K": [-86, -87, -92, -109]}, "seebeck_coefficient_by_axis_microvolt_per_K": {"a": {"300 K": [-13, -9, 25, 82], "600 K": [-39, -37, -19, 98], "900 K": [-33, -32, -21, 83]}, "c": {"300 K": [7, 10, 34, 75], "600 K": [7, 8, 21, 83], "900 K": [3, 4, 13, 77]}}, "conductivity_over_relaxation_time_1e18_per_ohm_m_s": {"300 K": [13, 13, 14, 29], "600 K": [23, 23, 23, 31], "900 K": [33, 33, 32, 36]}, "conductivity_over_relaxation_time_by_axis_1e18_per_ohm_m_s": {"a": {"300 K": [9.9, 9.9, 10, 21], "600 K": [20, 20, 19, 25], "900 K": [30, 30, 29, 31]}, "c": {"300 K": [21, 21, 21, 44], "600 K": [30, 30, 30, 44], "900 K": [39, 39, 39, 47]}}, "undoped_seebeck_coefficient_microvolt_per_K": {"300 K": -3, "600 K": -19, "900 K": -19}, "undoped_seebeck_coefficient_with_scattering_by_density_of_states_microvolt_per_K": {"300 K": -112, "600 K": -99, "900 K": -86}, "undoped_seebeck_coefficient_by_axis_microvolt_per_K": {"a": {"300 K": -13, "600 K": -39, "900 K": -33}, "c": {"300 K": 7, "600 K": 6, "900 K": 3}}, "undoped_conductivity_over_relaxation_time_1e18_per_ohm_m_s": {"300 K": 13, "600 K": 23, "900 K": 33}, "undoped_conductivity_over_relaxation_time_by_axis_1e18_per_ohm_m_s": {"a": {"300 K": 9.9, "600 K": 20, "900 K": 30}, "c": {"300 K": 21, "600 K": 30, "900 K": 39}}, "undoped_carriers_of_each_sign_per_cm3": {"300 K": 1.3e+20, "600 K": 2.3e+20, "900 K": 3.4e+20}, "fermi_level_below_the_valence_band_top_eV": {"300 K": [-0.01, -0.01, 0.0, 0.07], "600 K": [-0.05, -0.05, -0.03, 0.05], "900 K": [-0.09, -0.09, -0.07, 0.03]}, "conductivity_mass_in_electron_masses": {"300 K": [0.88, 0.89, 0.89, 1.0], "600 K": [1.1, 1.1, 1.1, 1.2], "900 K": [1.2, 1.2, 1.2, 1.3]}, "seebeck_mass_in_electron_masses": {"300 K": [4.0, 4.0, 3.9, 3.3], "600 K": [3.5, 3.4, 3.4, 3.3], "900 K": [3.4, 3.4, 3.4, 3.3]}, "highest_power_factor_over_relaxation_time_1e10_W_per_m_K2_s": {"300 K": 18, "600 K": 26, "900 K": 24}, "doping_at_that_power_factor_per_cm3": {"300 K": 9e+20, "600 K": 1e+21, "900 K": 1e+21}, "seebeck_coefficient_at_that_power_factor_microvolt_per_K": {"300 K": 81, "600 K": 91, "900 K": 81}, "overlap_of_these_bands_eV": 0.04}, "ground_state": {"method": "r²SCAN", "program": "dft", "energy_above_hull_meV_per_atom": 0, "magnetic_order": "none"}, "notes_on_the_results": {"notes": ["The bands are r²SCAN's, corrected by a fit to HSE06's own levels at 109 k-points. Near the edges the fit misses a point that is left out of it by about 29 meV, on average.", "The bands have an overlap of 0.04 eV, against an overlap of 0.11 eV in r²SCAN with spin–orbit coupling. A narrow gap or an overlap can change much with the method, and these results with it.", "Within 0.3 eV of their top, the valence bands have maxima at a point near k = (0, 0, 0.8) (2 valleys), at a point near k = (0.2, 0, 1) (4 valleys) and at a point near k = (0.16, 0.15, 0.97) (4 valleys, 0.01 eV lower). Here k is in the reciprocal axes of the conventional cell. Near the valence band's top the fit misses one of HSE06's own levels by 134 meV, so a valley there may be only the fit's, and the holes' masses and coefficients may be well off. Near the conduction band's bottom the fit misses one of HSE06's own levels by 125 meV. Valleys with a barrier of under 15 meV between them count as one.", "If the real crystal has a gap, even HSE06 may leave it too narrow or closed, since the structure was relaxed without one, which can move the bonds that set it.", "The undoped crystal's own electrons and holes change the coefficient by 10 μV/K or more up to 10²¹ per cm³ at 300 K, up to 10²¹ at 600 K and up to 10²¹ at 900 K, and the second set's often at heavier doping and lower temperature too. Those values, of which some even have their sign reversed, hang on the overlap, and on giving electrons and holes the same relaxation time.", "The undoped values hang on the overlap, and the coefficient above all on the assumption that electrons and holes have the same relaxation time.", "The highest power factor is sought among the dopings of 10¹⁷ to 10²¹ per cm³ that give the coefficient the carriers' own sign, and leave the Fermi level within 0.5 eV of the overlap. At 600 and 900 K it is still rising at one of those limits. At 300, 600 and 900 K its coefficient is under 100 μV/K in size, so the carriers' own conduction of heat would leave a poor thermoelectric.", "The remaining notes are on the crystal's structure and ground state.", "The ground state's bands, in r²SCAN, touch or overlap only slightly, and that functional can close a real gap."]}, "run_times": {"this_property": ["r²SCAN+SOC single point with band energies, 5 runs (4 atoms, 864 k-points): from 5 s (bands at 66 k-points) to 10 s (bands at 96 k-points) on 16 vCPUs (AMD EPYC), summing to 36 s.", "r²SCAN+SOC single point with band energies, 3 runs (4 atoms, 864 k-points): from 11 s (bands at 7 k-points) to 20 s (bands at 21 k-points) on 4 vCPUs (AMD EPYC), summing to 43 s.", "Gaussian-process model of a hybrid's correction to the bands, 5 runs: 2 to 3 s each on 4 vCPUs (Intel Xeon), summing to 12 s.", "HSE06+SOC single point with band energies, 4 runs (4 atoms, 128 k-points, light settings): from 74 s (bands at 20 k-points) to 2.8 min (bands at 28 k-points) on 16 vCPUs, summing to 7.4 min.", "BoltzTraP2, band interpolation and Boltzmann transport (4 atoms, 5 bands, 530 irreducible k-points): 28 s on 4 vCPUs (Intel Xeon).", "BoltzTraP2, band interpolation and search for valleys (4 atoms, 5 bands, 530 irreducible k-points): 28 s on 4 vCPUs (Intel Xeon).", "Together these used 2.3 vCPU-hours."]}}